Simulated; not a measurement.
{"material": "AlN with Ca on 16.7% of the cation sites and Si on 16.7% of the cation sites, as a (0001) film at -3% biaxial strain", "wanted": "its permittivity, stiffness and piezoelectric constants", "series": ["AlN with 8 X on cation sites and 8 Si on cation sites, in a cell of 48 formula units, as a film at -3% strain: the element X changes", "AlN with 8 Ca on cation sites and 8 X on cation sites, in a cell of 48 formula units, as a film at -3% strain: the element X changes", "AlN with n Ca on cation sites and n Si on cation sites, in a cell of 48 formula units, as a film at -3% strain: the number n changes", "AlN with 8 Ca on cation sites and 8 Si on cation sites, in a cell of 48 formula units, as a film: the strain changes"], "method": "Plane-wave PAW DFT in our DFT code, at 0 K, in a neutral periodic cell of 48 formula units, Al32Ca8Si8N48, with a smooth cutoff centred at 570 eV (510 in HSE06). Structures were searched with the learned potential PET-MAD, and relaxed on the forces of r²SCAN+rVV10. The cations are in one fixed quasi-random arrangement. The film is a bulk cell with no surfaces, whose plane is held at this strain from the same composition's stress-free wurtzite phase (positive is tensile). Its height is free. Values in r²SCAN, PBEsol and LDA are each relaxed again in that functional, on its own lattice. Gaps are between the last filled and the first empty level on four k-points that include Γ, after a search for lower electronic states, and HSE06's are on the r²SCAN+rVV10 structures. Optical permittivities and Born charges are by perturbation theory, on k-points that our DFT code refines. The ions' harmonic response, the stiffness and the Berry phases are by finite differences on the k-point (¼, ¼, ¼).", "definitions": "Permittivities are relative and at fixed strain, stiffnesses are at fixed field, and piezoelectric constants are the proper ones. All are those of one domain, with no part from moving walls, hopping defects or a change of phase. Axis 3 is c, from a cation to the anion that it bonds along c, and the tensors are averaged about it. d33f = e33/C33 and e31f = e31 − e33·C13/C33 are a clamped film's, kt² = e33²/(e33² + ε₀·ε33·C33), and the sound speed is the longitudinal one at open circuit. Stiffnesses are the slopes of the stress in the strained state, and C13 is that of σ3. The effective polar frequency is that at which one vibration with all the Born charges' strength would give the ions' part of the permittivity. The shifts are means along axis 3, for a field or a strain along it, and linearity is tested only there. Coordinations are Hoppe's effective ones.", "known_errors": ["Mean errors of r²SCAN+rVV10 against measurements at room temperature, with marks that were set beforehand: undoped wurtzites' stiffness, 5% on 15 values (mark 10%); undoped wurtzites' piezoelectric constants, 17% on 6 values (mark 20%); undoped wurtzites' static permittivity, 8% on 5 values (mark 15%); AlScN's stiffness, 5% on 14 values (mark 10%) and 8% on 6 changes with doping (mark 50%); AlScN's piezoelectric constants e, 10% on 11 values (mark 20%) and 22% on 2 changes with doping (mark 50%); AlScN's piezoelectric constants d, 13% on 7 values (mark 30%); d33 in wurtzite alloys other than AlScN, 57% on 4 values (mark 30%), which misses; their gain in d33, 37% on 6 changes with doping (mark 50%); AlN alloys' coupling, 36% on 7 values (mark 30%) and 65% on 2 changes with doping (mark 50%), which misses; AlN alloys' sound speed, 6% on 5 values (mark 7%) and 20% on 3 changes with doping (mark 50%); AlN alloys' static permittivity, 19% on 8 values (mark 20%); wurtzites' optical permittivity, 12% on 11 values (mark 10%) and 37% on 5 changes with doping (mark 50%), which misses.", "For AlN and its alloys alone, the sizes were off by these amounts: static permittivity −35 to +15% (9 values); constants e −13 to +24% (14 values); constants d −22 to +28% (9 values); coupling −4 to +94% (7 values); stiffness −16 to +14% (19 values); optical permittivity −6 to −3% (3 values).", "Most alloys' measured values are films' or resonators', and laboratories differ by up to about half, so that error may not all be the method's. Strained films, GaN's piezoelectric constants and hosts other than AlN, GaN and ZnO weren't checked against measurements.", "Against denser k-meshes, in three alloys, the semilocal permittivities, stiffnesses and e33 moved by 0.2% at most, and the shears' e by under 2%.", "In 8 polar cells VASP, along our DFT code's patterns of shifts, differed on average by 12.6% in the ions' part of ε33, 1.2% in e33 and 0.3% in C33.", "In 12 nitride alloys, the standard deviation between two or three quasi-random arrangements was 0 to 8% in e33, 1 to 12% in d33f and 0 to 5% in ε33."], "doubts": ["Some of these results are doubtful; see the notes after them."], "phases": {"wurtzite": {"static_permittivity_33": {"r²SCAN+rVV10": 10.85, "r²SCAN": 11.64, "PBEsol": 11.34, "LDA": 10.87}, "static_permittivity_11": {"r²SCAN+rVV10": 8.65, "r²SCAN": 8.65, "PBEsol": 9.28, "LDA": 9.12}, "optical_permittivity_33": {"r²SCAN+rVV10": 4.66, "r²SCAN": 4.63, "PBEsol": 5.09, "LDA": 5.01}, "optical_permittivity_11": {"r²SCAN+rVV10": 4.45, "r²SCAN": 4.43, "PBEsol": 4.86, "LDA": 4.79}, "e33_C_per_m2": {"r²SCAN+rVV10": 0.47, "r²SCAN": 0.13, "PBEsol": 0.63, "LDA": 0.78}, "e31_C_per_m2": {"r²SCAN+rVV10": -0.8, "r²SCAN": -0.88, "PBEsol": -0.79, "LDA": -0.79}, "e15_C_per_m2": {"r²SCAN+rVV10": -0.59, "r²SCAN": -0.57, "PBEsol": -0.62, "LDA": -0.64}, "d33f_pm_per_V": {"r²SCAN+rVV10": 1.36, "r²SCAN": 0.4, "PBEsol": 1.92, "LDA": 2.23}, "e31f_C_per_m2": {"r²SCAN+rVV10": -0.95, "r²SCAN": -0.92, "PBEsol": -0.99, "LDA": -1.04}, "thickness_coupling_kt2_percent": {"r²SCAN+rVV10": 0.7, "r²SCAN": 0.1, "PBEsol": 1.2, "LDA": 1.8}, "C33_GPa": {"r²SCAN+rVV10": 347, "r²SCAN": 332, "PBEsol": 330, "LDA": 350}, "C11_GPa": {"r²SCAN+rVV10": 349, "r²SCAN": 348, "PBEsol": 325, "LDA": 339}, "C12_GPa": {"r²SCAN+rVV10": 158, "r²SCAN": 155, "PBEsol": 151, "LDA": 159}, "C13_GPa": {"r²SCAN+rVV10": 106, "r²SCAN": 100, "PBEsol": 105, "LDA": 113}, "C44_GPa": {"r²SCAN+rVV10": 79, "r²SCAN": 80, "PBEsol": 71, "LDA": 74}, "sound_speed_along_c_km_per_s": {"r²SCAN+rVV10": 10.18, "r²SCAN": 9.94, "PBEsol": 9.97, "LDA": 10.18}, "gap_eV": {"r²SCAN+rVV10": 3.1, "r²SCAN": 3.1, "PBEsol": 2.53, "LDA": 2.74, "HSE06": 3.86}, "lattice_constants_A": {"r²SCAN+rVV10": [3.085, 5.179], "r²SCAN": [3.09, 5.186], "PBEsol": [3.092, 5.186], "LDA": [3.067, 5.143]}, "what_explains_them_in_r²SCAN+rVV10": {"c_over_a": 1.679, "mean_u": 0.3745, "least_and_most_buckling_of_a_column_A": [0.27, 0.82], "volume_per_cation_site_A3": 21.34, "density_g_per_cm3": 3.373, "by_element": {"Al": {"coordination": 3.8, "bond_A": 1.869, "bader_charge_e": 2.49, "born_charge_11_33_e": [2.57, 2.7], "shift_against_N_pm_per_MV_per_cm": 0.28, "shift_against_N_pm_per_percent_of_strain": 0.3}, "Ca": {"coordination": 4.0, "bond_A": 2.227, "bader_charge_e": 1.41, "born_charge_11_33_e": [2.23, 2.21], "shift_against_N_pm_per_MV_per_cm": 0.28, "shift_against_N_pm_per_percent_of_strain": 1.96}, "Si": {"coordination": 3.8, "bond_A": 1.754, "bader_charge_e": 3.15, "born_charge_11_33_e": [3.09, 3.21], "shift_against_N_pm_per_MV_per_cm": 0.22, "shift_against_N_pm_per_percent_of_strain": 0.25}, "N": {"coordination": 3.3, "bond_A": 1.847, "bader_charge_e": -2.42, "born_charge_11_33_e": [-2.6, -2.7]}}, "mean_stress_in_the_plane_GPa": -12.4, "effective_polar_frequency_11_33_per_cm": [633, 542], "ions'_part_of_the_permittivity_33": {"linear": 6.19, "between fields of ±1 MV/cm": 6.21}, "with_the_ions_clamped": {"e33_C_per_m2": -0.58, "C33_GPa": 478}, "ions'_part_of_e33_C_per_m2": {"linear": 1.05, "between strains of ±0.5%": 1.01}}}}, "changes": {"from": "AlN with Ca on 16.7% of the cation sites and Si on 16.7% of the cation sites, as a (0001) film at 0% biaxial strain", "the wurtzite phase's static permittivity along c": {"r²SCAN+rVV10": -0.03, "r²SCAN": 0.38, "PBEsol": -0.16, "LDA": -0.21, "methods_agree_on_the_sign": "no"}, "the wurtzite phase's e33, in C/m²": {"r²SCAN+rVV10": -0.57, "r²SCAN": -0.73, "PBEsol": -0.56, "LDA": -0.55, "methods_agree_on_the_sign": "yes"}, "the wurtzite phase's d33 with its plane clamped, in pm/V": {"r²SCAN+rVV10": -2.14, "r²SCAN": -2.55, "PBEsol": -2.39, "LDA": -2.31, "methods_agree_on_the_sign": "yes"}, "the wurtzite phase's thickness coupling kt², in %": {"r²SCAN+rVV10": -2.9, "r²SCAN": -2.4, "PBEsol": -3.6, "LDA": -4.0, "methods_agree_on_the_sign": "yes"}, "the wurtzite phase's C33, in GPa": {"r²SCAN+rVV10": 50, "r²SCAN": 42, "PBEsol": 54, "LDA": 58, "methods_agree_on_the_sign": "yes"}}, "r²SCAN+rVV10_structure_of_the_wurtzite_phase": {"cell_A": [[9.255, 0.0, 0.0], [0.0, 10.687, 0.0], [0.0, 0.0, 10.357]], "fractional_positions": {"Al": "0.9958 0.0014 0.9968; 0.1747 0.2465 0.0024; 0.0008 0.1558 0.2459; 0.9990 0.9990 0.4973; 0.1672 0.2565 0.5016; 0.0013 0.1687 0.7465; 0.1684 0.4207 0.7338; 0.9879 0.6657 0.2524; 0.1630 0.9133 0.2490; 0.9984 0.5019 0.5082; 0.9999 0.6658 0.7463; 0.1497 0.9065 0.7484; 0.3344 0.1574 0.2465; 0.4985 0.4189 0.2490; 0.5005 0.2584 0.4910; 0.3262 0.5009 0.0221; 0.5021 0.7287 0.0027; 0.5073 0.9157 0.2603; 0.5085 0.7494 0.4932; 0.5191 0.9029 0.7464; 0.8424 0.2551 0.9913; 0.6704 0.1672 0.2555; 0.6669 0.0040 0.4986; 0.8377 0.2483 0.4974; 0.6692 0.1762 0.7382; 0.8417 0.4169 0.7441; 0.6728 0.4943 0.0080; 0.8283 0.9158 0.2631; 0.6695 0.4987 0.4955; 0.8299 0.7529 0.5086; 0.6751 0.6626 0.7412; 0.8354 0.9301 0.7411", "Ca": "0.1558 0.4014 0.2549; 0.3337 0.9817 0.9835; 0.3302 0.0009 0.5080; 0.3402 0.1606 0.7493; 0.5118 0.4232 0.7686; 0.3391 0.6954 0.7601; 0.6501 0.0207 0.9972; 0.8190 0.7654 0.9828", "Si": "0.0018 0.4971 0.9972; 0.1599 0.7368 0.0063; 0.1499 0.7485 0.4939; 0.5032 0.2640 0.0128; 0.3323 0.6647 0.2519; 0.3285 0.5008 0.5051; 0.8329 0.4175 0.2460; 0.6694 0.6648 0.2600", "N": "0.9924 0.9893 0.1849; 0.1653 0.2152 0.1748; 0.0035 0.1663 0.4304; 0.1693 0.4287 0.4625; 0.0066 0.0071 0.6777; 0.1486 0.2603 0.6793; 0.0106 0.1698 0.9335; 0.1611 0.4187 0.9548; 0.9677 0.5080 0.1690; 0.1663 0.7387 0.1875; 0.9983 0.6633 0.4366; 0.1411 0.8930 0.4257; 0.0012 0.5036 0.6897; 0.1377 0.7543 0.6570; 0.0234 0.6459 0.9367; 0.1294 0.8789 0.9375; 0.3367 0.9861 0.2112; 0.5076 0.2499 0.1884; 0.3310 0.1963 0.4220; 0.4907 0.4333 0.4353; 0.3323 0.9555 0.7282; 0.5206 0.2500 0.6601; 0.3554 0.1917 0.9599; 0.4954 0.4208 0.9937; 0.3427 0.5154 0.2019; 0.5038 0.7352 0.2026; 0.3189 0.6669 0.4308; 0.5213 0.9060 0.4338; 0.3243 0.5058 0.6678; 0.5360 0.7507 0.6619; 0.3196 0.6652 0.9782; 0.5234 0.8709 0.9211; 0.6701 0.0023 0.2109; 0.8359 0.2624 0.1853; 0.6714 0.1738 0.4334; 0.8411 0.4163 0.4183; 0.6671 0.0083 0.6826; 0.8399 0.2531 0.6824; 0.6591 0.2191 0.9258; 0.8484 0.4237 0.9371; 0.6763 0.5042 0.2012; 0.8175 0.7471 0.2102; 0.6711 0.6610 0.4271; 0.8337 0.9167 0.4466; 0.7011 0.5083 0.6666; 0.8388 0.7563 0.6970; 0.6404 0.6335 0.9184; 0.8416 0.9537 0.9113"}}, "notes_on_the_results": {"doubts": ["The methods disagree widely on the wurtzite phase's d33 with its plane clamped, in pm/V: from 0.4 to 2.23."]}, "run_times": ["one phase's search with PET-MAD, and its r²SCAN+rVV10 relaxations in our DFT code, 2 runs (96 atoms): 177 to 257 s each on 8 vCPUs (AMD EPYC).", "one phase's r²SCAN+rVV10 relaxations in our DFT code as a clamped film, with starts and steps from PET-MAD (96 atoms): 112 s on 8 vCPUs (AMD EPYC).", "r²SCAN+rVV10 relaxations and responses to fields and strains, for 1 phase, in our DFT code (96 atoms): 1,047 s on 16 vCPUs (Intel Xeon).", "the phases relaxed again in r²SCAN, in our DFT code, with steps from PET-MAD (96 atoms): 78 s on 8 vCPUs (Intel Xeon).", "r²SCAN relaxations and responses to fields and strains, for 1 phase, in our DFT code (96 atoms): 751 s on 16 vCPUs (Intel Xeon).", "the phases relaxed again in PBEsol, in our DFT code, with steps from PET-MAD (96 atoms): 93 s on 8 vCPUs (Intel Xeon).", "PBEsol relaxations and responses to fields and strains, for 1 phase, in our DFT code (96 atoms): 472 s on 16 vCPUs (AMD EPYC).", "the phases relaxed again in LDA, in our DFT code, with steps from PET-MAD (96 atoms): 112 s on 8 vCPUs (Intel Xeon).", "LDA relaxations and responses to fields and strains, for 1 phase, in our DFT code (96 atoms): 647 s on 16 vCPUs (Intel Xeon).", "HSE06 single points in our DFT code, with a search for lower electronic states (96 atoms): 276 s on 16 vCPUs (Intel Xeon)."]}